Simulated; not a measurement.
{"formula": "RuRh2Pt", "space_group": "I-4m2", "property": "Mössbauer parameters", "of": {"nucleus": "99Ru"}, "method": {"name": "r²SCAN", "program": "dft", "known_error": "In our tests its isomer shifts missed 11 measured ones by 0.06 mm/s on average, of a range of 1.9."}, "notes": ["The parameters are for atoms at rest. Velocities are for the γ ray of 89.4 keV. The coupling is eQVzz, for the excited level's tabulated quadrupole moment Q of +231 mb (Stone, IAEA, INDC(NDS)-0833, 2021).", "The isomer shift is against Ru metal, from the density at the nucleus by a straight line that is fitted to the measured shifts of 11 sites. Four of those are complex ions, which we calculated in salts of our own choice. We haven't compared this nucleus's calculated couplings with measured ones.", "Spin–orbit coupling is left out, which can move the gradients at and beside Pt. In our tests it moved some heavy elements' by next to nothing, and Bi's in Bi₂Se₃ by over half."], "values": {"sites": {"Ru": {"isomer_shift_mm_per_s": -0.2, "quadrupole_coupling_mm_per_s": -0.03, "Vzz_1e21_V_per_m2": -0.43, "asymmetry": 0, "Vzz_axis": "along c"}}}, "structure": {"cell": {"a": 3.817, "c": 7.7}, "sites": [["Ru", "2a", 0, 0, 0], ["Rh", "2b", 0, 0, 0.5], ["Rh", "2c", 0, 0.5, 0.25], ["Pt", "2d", 0, 0.5, 0.75]], "relaxed_in": "r²SCAN", "starting_structure": "a calculated one from the Alexandria database"}, "ground_state": {"method": "r²SCAN", "program": "dft", "energy_above_hull_meV_per_atom": 48, "magnetic_order": "none"}, "notes_on_the_results": {"notes": ["By Löwdin's projections, Ru's d orbitals hold 7.20 electrons, and dxy + dx²−y² − (dxz + dyz)/2 − dz² is +0.01, with z along the axis of Vzz. These counts move charge from anions to cations, so they compare only between sites with like neighbours, and to about 0.03 electron. A positive imbalance makes Vzz more positive, but uneven p orbitals, which aren't counted, often outweigh it.", "The remaining notes are on the crystal's structure and ground state.", "The crystal lies 48 meV per atom above another structure of this formula, one from our own calculations in space group P4/mmm."]}, "run_times": {"this_property": ["r²SCAN single point with electric field gradients (4 atoms, 18,000 k-points): 22 s on 16 vCPUs (AMD EPYC).", "r²SCAN single point with electric field gradients (4 atoms, 6,615 k-points): 55 s on 4 vCPUs (Intel Xeon).", "r²SCAN single point (4 atoms, 3,888 k-points): 56 s on 4 vCPUs (Intel Xeon).", "Together these used 13 vCPU-minutes."]}}